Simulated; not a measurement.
{"film": "amorphous In–Ga–Zn oxide (In:Ga:Zn = 10:1:1)", "defect": "a proton", "series": "Protons in whole cells of amorphous In–Ga–Zn oxides, from film to film", "method": "Plane-wave PAW DFT in our DFT code, at the one k-point (¼, ¼, ¼) and at the film's own fixed lattice. r²SCAN found the structures, with the middle of a smooth cutoff at 330 eV in the searches and then at 540 eV. HSE06, DD-PBE0 and HISS are single points at those structures, at 510 eV. DD-PBE0 has 1/ε∞ = 0.25 of exact exchange, by the film's calculated ε∞, and HISS is a double range-separated hybrid. An even number of electrons was relaxed without spin, and then tested for a lower magnetic state in r²SCAN, but not in the hybrids. \"HSE06, relaxed\" has each structure converged again in HSE06. The search alone was at the k-point (½, ½, ½). A site is named by the metals about its O in the perfect film. The proton was relaxed from three starts on every O, and from more on the lower ones, with no anneal of the film. The hydride was relaxed in holes throughout the cell, and again about the lowest. A minimum or a hop wasn't kept if its atoms that move over 0.5 Å are 20 or more, and form a chain across the cell, and so join their own images. A glass can relax for good when it's disturbed. So at low or limiting minima the defect was undone and the film relaxed, and any gain of over 0.05 eV was added back there, and at each minimum that is nearer to that film than to the first. That test can miss a gain, so a low site may still owe some of its depth to one. It can also find a gain that a form hadn't taken, which puts that form too high. H⁻ was also searched at a few single sites of the same cell, at (¼, ¼, ¼) and with its hops. The lowest of those forms count too where, after tests for a chain and for a gain, they lie clearly under the others in r²SCAN or in a hybrid's single point. At −1, H was also searched throughout the cell as a hydroxyl beside two electrons that metals trap, mostly by drawing two metals together as the O between them made way. That search was at (¼, ¼, ¼), and passed over any form whose undoing left the glass itself lower. Each such form has its own correction for images. It had no hops, so how fast it arises is unknown. Hops between those minima were then tried in rounds, the likeliest to carry the flow first, by nudged elastic bands or from guessed saddles, and each saddle was converged and relaxed down both sides. It gets the lesser of their gains, and lies no lower than either. A converged elastic band also joins its own ends, at its top, and a low one that failed to was run longer, with twice the images. A band can step over a narrow saddle or a gain, or pass through a minimum or a hop that spans the cell, and so may join its ends too low. The search paired only minima whose O lie within 3.5 Å in the perfect film, and tried at most two hops between two O. But the film can shift two O together, so a last stage also allowed pairs whose O lie further apart, and any hop that was guessed to be low. It tried those that were likely to lower the way across, in up to six rounds. The long-range barrier is the top of the lowest way that was found from a site to its own periodic image, over the cell's lowest site, without the zero-point energy. The diffusivity D is that of one defect in equilibrium on the whole periodic network, as the mean of three axes. The search aims at the lowest way in any direction, so D is often that of one channel, which repeats from cell to cell. Rates are from harmonic transition-state theory with quantum modes and no thermal expansion, times Skodje and Truhlar's tunnelling factor for a parabolic barrier. A prefactor is one saddle's rate divided by exp(−barrier/kT), so it includes the zero-point energy, which the barrier leaves out. Every method's rate has r²SCAN's prefactor, in which any other mode within 15 cm⁻¹ of zero counts as 15. The modes are the whole cell's, at the search's settings. A site's share of the time includes its vibrations' free energy, and a rate from the lowest site counts only for that site's share. Only the sites and saddles that matter most were converged at 540 eV, and have their own hybrids and modes. The rest keep the search's energies, moved as those moved on average, though a hybrid can reorder them by a few tenths of an eV. A linear fit of ours, of the hybrids' energies to interatomic distances, then picked any further minima of charge +1 that a hybrid might put under the lowest, and up to three of those were converged too. One was passed over if it lay in another relaxed film, or if its own or a neighbour's undoing showed a gain in r²SCAN, or by that fit one of over half its depth in a hybrid. No value is the fit's. It also picked saddles to converge, where their assumed heights made a hybrid's way across seem too low or too high. A step's free energy is never taken as lower than that of either end. Where unconverged minima more than halved D in that way, the weightiest were converged too. A missed hop would make D too low, and a missed deeper site too high. A real film also has rarer and deeper sites than one cell, and other defects that trap, so fewer defects should move more slowly there. A formation energy has the Fermi level at the same method's conduction edge, with the atoms at rest, counts O from ½O₂ and H from ½H₂, and has Kumagai and Oba's correction for a charge's images, as the mean over the cell's converged structures at that charge. The level is the Fermi level at which the lowest forms that were found at the two charges tie, wherever they lie in the cell. It's counted from that edge, so one in the gap is negative. D at the edge is for the Fermi level at the conduction edge, if the proton freely becomes the cell's lowest hydride or, where that was searched, its lowest hydroxyl beside two trapped electrons, which are assumed not to move. It counts H's own three modes in each. A hydride can in fact hop, which may raise it by several decades where the (+1/−1) level is in the gap, while a lower form at −1 would lower it. In, Ga and Zn count as bonded to O within 2.65, 2.35 and 2.5 Å, and to H within 2.45, 2.2 and 2.25. A bond to O is broken or made if it passes that by 0.15 Å on both sides.", "film's_making": "The film is modelled by 7 cubic, periodic and stoichiometric cells of 177 atoms, with no surface and no hydrogen of their own. A learned potential cooled each from a melt, at 30 K/ps from 1,900 to 700 K, at no pressure. Most compositions were cooled more slowly, but those like this one then tend to crystallise. 1 more of this film's cells was dropped for beginning to crystallise. r²SCAN relaxed the cells to zero pressure, though a cube keeps a shear stress of about 1 GPa, and aged them: it put a vacancy (neutral, and +2) or a proton at each O, or a hydride beside each metal atom, relaxed, undid that and relaxed again, and kept any form that was over 0.04 eV lower with no O–O or metal–metal bond. A wider search can still find lower ones. A sputtered or ALD film isn't made so, and its structure may differ.", "known_errors": "In six cells of different compositions, r²SCAN's search went on with more starts at every O and about 70% more hops, but within its limits on which minima it pairs. That moved the barrier by at most 0.04 eV (3%), and D at 300 °C by at most 0.4 of a decade. An anneal by a learned potential, of 32 ps at up to 900 K, then led to a deeper site in two, by 0.12 and 0.18 eV (9 and 15% of the barrier, and about a decade in D), or in all six, by up to 0.5, if changes that span the cell count. In 14 cells the lowest site and the two weightiest saddles were converged again in a cell eight times as large, in r²SCAN at the lower cutoff and with no new search. The heights of 27 saddles moved by 0.12 eV (root mean square; 9% of the mean barrier), and by up to 0.3, while 1 didn't converge. None of those cells was of lowered density. Some of a site's depth in a hybrid may be a gain of the film's that r²SCAN lacks. The remaining tests were of single hops in such films. At the full cutoff and with opposite finite differences, 12 hops' r²SCAN prefactors moved by 0.08 of a decade (root mean square; 20%), but the harmonic approximation itself wasn't tested. At the same structures, 31 r²SCAN barriers differed in VASP by 0.05 eV (root mean square; 6%). Against the RPA at the same structures, 36 barriers of defects with H were on average 12% lower in r²SCAN, and 7 to 8% in HSE06 and DD-PBE0, while HISS's scattered by 12%. For 24 of bare vacancies, the root mean square difference was 5% in HSE06 and DD-PBE0, 10% in r²SCAN and 14% in HISS.", "lab_check": "For H⁺ in crystalline In₂O₃, HSE06's diffusivity at 450 °C was 6 times the measured one, within our bar of 30 times, but its activation energy was 44% (0.21 eV) too high, which misses our bar of 25%. In amorphous InGaZnO₄, HSE06's diffusivity (a geometric mean of eight cells) was off from four measured ones by a factor of 12 (from the logarithms' root mean square), within the bar of 30, being about 12 times too low at 100 °C and 19 times too high at 400. Its activation energy was 54% (0.44 eV) over the slope through those four, which misses the bar of 25%, and the other methods' were 46 to 68% over. The search was widened after the first comparison, in which HSE06 had a factor of 14 and 61%. The four are from one study, by way of a later paper's figure, of films rich in H whose ratio we took to be 1:1:1, and don't lie on one line: deuterium's slope up to 200 °C is 0.89 eV, and H's from 300 °C is 1.29. In crystalline ZnO, where we set no bar as measured slopes disagree, HSE06's diffusivity at 300 °C was about 85 times two measured ones, which traps may lower. Models of films' anneals and transistors' drift that were built on like calculations have missed their tests against measurements.", "cell": {"name": "cell 7", "atoms": "In60 Ga6 Zn6 O105", "side_Å": 13.43, "film's_density_g/cm³": 6.57, "defects_per_cm³": "4e+20"}, "search": "468 relaxations and 377 tried hops (17 of them in the last stage) gave 315 minima and 295 saddles that were kept. Of those, 8 sites and 16 tops were converged at 540 eV and kept, which in r²SCAN at 300 °C have 98% of the defect's time and 63% of the resistance. The main ones are given.", "lowest_sites": [{"site": "O 148 (In3)", "hydrogen": [{"nearest_O_Å": 0.972, "next_O_Å": 2.58, "between_those_O_Å": 3.02, "nearest_O's_metals": "In at 2.16 Å (5 O), In at 2.29 Å (6 O), In at 2.46 Å (6 O)", "Bader_charge_e": 0.6}], "film's_change": {"furthest_move": "O by 0.41 Å"}, "over_the_lowest_eV": {"r²SCAN": 0.0, "HSE06": 0.18, "DD-PBE0": 0.17, "HISS": 0.48}, "share_of_the_defect's_time_in_r²SCAN": {"100 °C": "99%", "400 °C": "85%"}, "notes": ["Converging it again in HSE06 moved an atom by 0.6 Å, to another structure, so that has no value."]}, {"site": "O 148 (In3)", "hydrogen": [{"nearest_O_Å": 0.975, "next_O_Å": 2.29, "between_those_O_Å": 3.19, "nearest_O's_metals": "In at 2.21 Å (5 O), In at 2.30 Å (6 O), In at 2.46 Å (6 O)", "Bader_charge_e": 0.58}], "film's_change": {"furthest_move": "O by 1.06 Å", "move_over_0.5_Å": "8 O, 1 Ga and 2 In", "bonds_broken": "3 In–O and 1 Ga–O", "bonds_made": "6 In–O"}, "over_the_lowest_eV": {"r²SCAN": 0.12, "HSE06": 0.16, "DD-PBE0": 0.16, "HISS": 0.32}, "share_of_the_defect's_time_in_r²SCAN": {"100 °C": "0%", "400 °C": "2%"}}, {"site": "O 155 (In4)", "hydrogen": [{"nearest_O_Å": 0.972, "next_O_Å": 1.96, "between_those_O_Å": 2.93, "nearest_O's_metals": "In at 2.14 Å (6 O), In at 2.25 Å (6 O), In at 2.42 Å (6 O)", "Bader_charge_e": 0.57}], "film's_change": {"furthest_move": "O by 0.86 Å", "move_over_0.5_Å": "3 O and 1 In", "bonds_broken": "3 In–O", "bonds_made": "1 In–O"}, "over_the_lowest_eV": {"r²SCAN": 0.14, "HSE06": 0.0, "DD-PBE0": 0.0, "HISS": 0.0}, "share_of_the_defect's_time_in_r²SCAN": {"100 °C": "0%", "400 °C": "0%"}}], "lowest_way_across_in_r²SCAN": {"steps": 17, "sites": "O 121 (In4), O 102 (In2Ga), O 139 (In3), O 155 (In4), O 145 (In3), O 148 (In3), O 113 (In3), O 121 (In4)"}, "limiting_steps": [{"step": "the proton turns on its O", "top": "a saddle", "sites": ["In3"], "H_moves_Å": 2.33, "film's_change": {"furthest_move": "O by 0.74 Å", "move_over_0.5_Å": "1 O and 1 In", "bonds_broken": "1 In–O", "bonds_made": "1 In–O"}, "hydrogen": [{"nearest_O_Å": 0.976, "next_O_Å": 1.97, "between_those_O_Å": 2.69, "nearest_O's_metals": "In at 2.14 Å (6 O), In at 2.21 Å (6 O), In at 2.36 Å (6 O)", "Bader_charge_e": 0.58}], "atoms_within_3.5_Å_of_the_moving_H_xyz": "H 0.00 0.00 0.00; O -0.28 -0.93 -0.09; O 1.03 0.83 1.46; In -0.78 -0.28 1.96; O -1.57 1.40 0.93; In 0.60 -0.98 -2.04; O 1.08 1.24 -1.79; In 2.47 1.00 -0.22; O 2.45 -1.12 -0.94; In -0.81 2.16 -2.05; O -0.80 0.11 -3.20; In -1.19 -3.10 -0.26; O -2.44 -1.91 -1.42; O -2.77 1.28 -1.60", "imaginary_wavenumber_cm⁻¹": 553, "over_the_lowest_site_eV": {"r²SCAN": 1.06, "HSE06": 0.91, "DD-PBE0": 0.92, "HISS": 0.94}, "prefactor_from_r²SCAN's_lowest_site_THz": {"100 °C": 0.44, "200 °C": 0.6, "300 °C": 0.7, "400 °C": 0.77}, "share_of_the_network's_resistance_in_r²SCAN": {"100 °C": "45%", "400 °C": "26%"}}, {"step": "the proton turns on its O", "top": "a saddle", "sites": ["In3"], "H_moves_Å": 2.47, "film's_change": {"furthest_move": "O by 0.48 Å"}, "hydrogen": [{"nearest_O_Å": 0.96, "next_O_Å": 2.56, "between_those_O_Å": 3.31, "nearest_O's_metals": "In at 2.07 Å (5 O), In at 2.19 Å (6 O)", "Bader_charge_e": 0.53}], "atoms_within_3.5_Å_of_the_moving_H_xyz": "H 0.00 0.00 0.00; O 0.52 -0.81 -0.02; In -2.29 0.42 -0.11; In 2.37 -0.06 0.53; O -1.29 1.35 -1.76; O -1.34 2.17 0.63; O 1.68 1.96 0.62; In -0.29 -2.43 -1.24; O -2.07 -1.26 -1.38; In 0.13 2.83 -0.74; O -0.13 -0.96 2.81; O -2.65 -1.15 1.32; O 0.54 -1.31 -2.91", "imaginary_wavenumber_cm⁻¹": 516, "over_the_lowest_site_eV": {"r²SCAN": 1.21, "HSE06": 1.46, "DD-PBE0": 1.46, "HISS": 1.82}, "prefactor_from_r²SCAN's_lowest_site_THz": {"100 °C": 260.0, "200 °C": 250.0, "300 °C": 240.0, "400 °C": 240.0}, "share_of_the_network's_resistance_in_r²SCAN": {"100 °C": "18%", "400 °C": "4%"}}, {"step": "the proton moves to another O", "top": "a saddle", "sites": ["InGaZn", "In3"], "H_moves_Å": 2.74, "film's_change": {"furthest_move": "In by 0.49 Å", "bonds_broken": "2 In–O"}, "hydrogen": [{"nearest_O_Å": 1.211, "next_O_Å": 1.29, "between_those_O_Å": 2.4, "nearest_O's_metals": "Ga at 1.92 Å (5 O), Zn at 2.03 Å (4 O), In at 2.24 Å (6 O)", "Bader_charge_e": 0.6}], "atoms_within_3.5_Å_of_the_moving_H_xyz": "H 0.00 0.00 0.00; O 0.03 -0.98 0.72; O 0.58 1.08 -0.41; In 2.09 -0.16 0.38; Zn -0.52 0.35 2.16; In -0.97 2.18 -1.07; O -2.41 0.70 -1.13; O 1.32 1.21 2.12; O -1.75 1.67 1.48; Ga -0.80 -2.67 1.10; O 2.53 -1.08 -1.36; O 0.15 -1.57 -2.92; In 1.69 2.78 0.75; O -2.39 -1.63 1.86; O -0.24 1.61 -3.10", "imaginary_wavenumber_cm⁻¹": 1253, "over_the_lowest_site_eV": {"r²SCAN": 1.29, "HSE06": 1.4, "DD-PBE0": 1.4, "HISS": 1.69}, "prefactor_from_r²SCAN's_lowest_site_THz": {"100 °C": 270.0, "200 °C": 83.0, "300 °C": 44.0, "400 °C": 29.0}, "share_of_the_network's_resistance_in_r²SCAN": {"100 °C": "17%", "400 °C": "16%"}}, {"step": "the proton turns on its O", "top": "a saddle", "sites": ["In4"], "H_moves_Å": 2.19, "film's_change": {"furthest_move": "O by 0.96 Å", "move_over_0.5_Å": "3 O and 1 In", "bonds_broken": "1 In–O"}, "hydrogen": [{"nearest_O_Å": 0.975, "next_O_Å": 2.23, "between_those_O_Å": 2.93, "nearest_O's_metals": "In at 2.10 Å (4 O), In at 2.30 Å (6 O), In at 2.61 Å (6 O)", "Bader_charge_e": 0.58}], "atoms_within_3.5_Å_of_the_moving_H_xyz": "H 0.00 0.00 0.00; O -0.44 0.34 -0.80; O -0.17 -2.04 0.89; In -1.86 -0.82 1.05; O 1.71 0.12 1.55; In 1.37 0.49 -1.87; O -1.02 0.92 1.95; Ga 1.26 -1.60 1.98; In -1.41 -0.93 -2.46; O 2.33 -1.24 -1.48; O -2.33 -1.91 -0.84; In 0.76 1.78 2.50; O -3.38 0.57 0.61", "imaginary_wavenumber_cm⁻¹": 278, "over_the_lowest_site_eV": {"r²SCAN": 1.18, "HSE06": 1.23, "DD-PBE0": 1.23, "HISS": 1.43}, "prefactor_from_r²SCAN's_lowest_site_THz": {"100 °C": 4.1, "200 °C": 4.9, "300 °C": 5.3, "400 °C": 5.6}, "share_of_the_network's_resistance_in_r²SCAN": {"100 °C": "1%", "400 °C": "0%"}, "sets_the_barrier_in": ["r²SCAN"]}, {"step": "the proton moves to another O", "top": "a saddle", "sites": ["In2Ga", "In4"], "H_moves_Å": 1.13, "film's_change": {"furthest_move": "O by 0.59 Å", "move_over_0.5_Å": "1 O", "bonds_broken": "1 In–O"}, "hydrogen": [{"nearest_O_Å": 1.2, "next_O_Å": 1.25, "between_those_O_Å": 2.39, "nearest_O's_metals": "Ga at 1.89 Å (4 O), In at 2.18 Å (6 O), In at 2.27 Å (7 O)", "Bader_charge_e": 0.6}], "atoms_within_3.5_Å_of_the_moving_H_xyz": "H 0.00 0.00 0.00; O -0.04 -0.85 0.85; O -0.45 0.98 -0.64; In -1.82 0.39 1.09; Ga 1.30 -0.48 2.13; In 1.23 1.59 -1.61; O -2.39 -0.89 -0.69; O 2.28 -0.14 -1.36; In -1.47 0.13 -2.35; In -1.05 -2.55 -0.25; O 1.78 1.24 1.84; O -0.08 -1.73 -2.29; O -1.06 2.10 2.06; O 0.89 -3.34 -0.15", "imaginary_wavenumber_cm⁻¹": 891, "over_the_lowest_site_eV": {"r²SCAN": 1.18, "HSE06": 1.26, "DD-PBE0": 1.26, "HISS": 1.5}, "prefactor_from_r²SCAN's_lowest_site_THz": {"100 °C": 97.0, "200 °C": 52.0, "300 °C": 34.0, "400 °C": 26.0}, "share_of_the_network's_resistance_in_r²SCAN": {"100 °C": "0%", "400 °C": "0%"}, "sets_the_barrier_in": ["HSE06", "DD-PBE0"]}, {"step": "the proton moves to another O", "top": "a saddle", "sites": ["In3", "In3"], "H_moves_Å": 1.7, "film's_change": {"furthest_move": "O by 0.76 Å", "move_over_0.5_Å": "2 O", "bonds_broken": "1 In–O"}, "hydrogen": [{"nearest_O_Å": 1.188, "next_O_Å": 1.34, "between_those_O_Å": 2.52, "nearest_O's_metals": "In at 2.20 Å (5 O), In at 2.21 Å (5 O), In at 2.22 Å (5 O)", "Bader_charge_e": 0.61}], "atoms_within_3.5_Å_of_the_moving_H_xyz": "H 0.00 0.00 0.00; O 0.46 -0.99 -0.47; O -0.40 1.02 0.78; In 2.57 -0.35 -0.51; O -1.08 -1.11 2.14; In -0.78 -2.49 0.59; O -2.56 -0.66 -0.54; O 2.29 0.21 1.46; In -2.39 0.32 1.29; In 0.55 0.28 2.79; O -0.97 2.17 -1.99; In -1.05 2.98 0.00; In 0.78 -2.21 -2.30; In 2.20 2.47 1.13", "imaginary_wavenumber_cm⁻¹": 1035, "over_the_lowest_site_eV": {"r²SCAN": 0.89, "HSE06": 1.15, "DD-PBE0": 1.15, "HISS": 1.59}, "prefactor_from_r²SCAN's_lowest_site_THz": {"100 °C": 23000.0, "200 °C": 7400.0, "300 °C": 3800.0, "400 °C": 2400.0}, "share_of_the_network's_resistance_in_r²SCAN": {"100 °C": "0%", "400 °C": "0%"}, "sets_the_barrier_in": ["HISS"]}], "long-range_barrier_eV": {"r²SCAN": 1.19, "HSE06": 1.26, "DD-PBE0": 1.26, "HISS": 1.59}, "its_range_across_methods": {"eV": 0.41, "percent_of_their_mean": 31}, "that_barrier_plus_the_lowest_site's_formation_energy_eV": {"r²SCAN": -0.41}, "level_(+1/−1)_between_the_lowest_forms,_with_H⁻_alone_at_−1,_from_the_conduction_edge_eV": {"r²SCAN": 1.1, "HSE06": 0.92, "DD-PBE0": 0.61, "HISS": 0.52}, "that_level_with_the_lower_of_H⁻_and_a_hydroxyl_beside_two_trapped_electrons_eV": {"r²SCAN": 0.83, "HSE06": 0.7, "DD-PBE0": 0.4, "HISS": 0.47}, "methods_agree_on_that_one's_sign": true, "note_on_it": "In r²SCAN it rests on a shallow trap, whose electrons the band may take in a larger cell.", "diffusivity": {"100 °C": {"log10_of_D_in_cm²/s": {"r²SCAN": -16.7, "HSE06": -16.9, "DD-PBE0": -16.9, "HISS": -19.6}, "range_in_decades": 2.9, "log10_of_D_at_the_edge": "the same", "proton's_over_deuteron's_in_r²SCAN": 2.0}, "200 °C": {"log10_of_D_in_cm²/s": {"r²SCAN": -13.5, "HSE06": -13.5, "DD-PBE0": -13.5, "HISS": -15.7}, "range_in_decades": 2.2, "log10_of_D_at_the_edge": "the same", "proton's_over_deuteron's_in_r²SCAN": 1.9}, "300 °C": {"log10_of_D_in_cm²/s": {"r²SCAN": -11.4, "HSE06": -11.3, "DD-PBE0": -11.3, "HISS": -13.1}, "range_in_decades": 1.8, "log10_of_D_at_the_edge": "the same", "proton's_over_deuteron's_in_r²SCAN": 1.9}, "400 °C": {"log10_of_D_in_cm²/s": {"r²SCAN": -9.9, "HSE06": -9.7, "DD-PBE0": -9.7, "HISS": -11.3}, "range_in_decades": 1.6, "log10_of_D_at_the_edge": "the same", "proton's_over_deuteron's_in_r²SCAN": 1.8}}, "Arrhenius_fit_of_D": {"activation_energy_eV": {"r²SCAN": 1.14, "HSE06": 1.2, "DD-PBE0": 1.19, "HISS": 1.38}, "log10_of_D0_in_cm²/s": {"r²SCAN": -1.4, "HSE06": -0.7, "DD-PBE0": -0.8, "HISS": -0.9}}, "notes": ["The defect was undone at 60 minima of charge +1, and the film gained under 0.05 eV at each.", "At 1 of these sites and saddles the modes failed, or didn't suit a minimum or a saddle, so the others' stand in."], "run_times": ["rough r²SCAN relaxations of a search, in our DFT code, 6 runs (177 atoms): 34 to 217 s each on 8 vCPUs (AMD EPYC, Intel Xeon).", "rough r²SCAN searches for saddles, from guesses or nudged elastic bands, with their descents, in our DFT code, 120 runs (178 atoms): 27 to 138 s each on one H200.", "rough r²SCAN relaxations of a search, in our DFT code, 60 runs (177 atoms): 7 to 22 s each on one H200.", "rough r²SCAN nudged elastic bands with twice the images, and their saddles and descents, in our DFT code (178 atoms): 68 s on one H200.", "rough r²SCAN searches for saddles, from guesses or nudged elastic bands, with their descents, in our DFT code, 17 runs (178 atoms): 136 to 1,294 s each on 8 vCPUs (AMD EPYC, Intel Xeon).", "r²SCAN relaxation and single point, in our DFT code, 7 runs (178 atoms): 12 to 21 s each on one H200.", "single points in HSE06, DD-PBE0, HISS, with the search for lower states, in our DFT code, 18 runs (178 atoms): 39 to 74 s each on one H200.", "HSE06 relaxation and single point, in our DFT code, 7 runs (178 atoms): 22 to 37 s each on one H200.", "the whole cell's rough r²SCAN force constants, by finite differences, in our DFT code, 18 runs (178 atoms): 142 to 212 s each on one H200.", "r²SCAN saddle search and single point, in our DFT code, 11 runs (178 atoms): 13 to 21 s each on one H200.", "HSE06 saddle search and single point, in our DFT code, 11 runs (178 atoms): 40 to 98 s each on one H200.", "the molecule H₂ in each method, in our DFT code (2 atoms): 65 s on one H200.", "r²SCAN relaxation and single point, in our DFT code (178 atoms): 284 s on 8 vCPUs (AMD EPYC).", "single points in HSE06, DD-PBE0, HISS, with the search for lower states, in our DFT code, 6 runs (178 atoms): 42 to 64 s each on one H100.", "HSE06 relaxation and single point, in our DFT code (178 atoms): 29 s on one H100.", "the whole cell's rough r²SCAN force constants, by finite differences, in our DFT code, 6 runs (178 atoms): 166 to 221 s each on one H100.", "r²SCAN saddle search and single point, in our DFT code, 5 runs (178 atoms): 256 to 298 s each on 8 vCPUs (AMD EPYC).", "HSE06 saddle search and single point, in our DFT code, 5 runs (178 atoms): 38 to 96 s each on one H100."]}